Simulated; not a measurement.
{"formula": "PtCu6Au", "space_group": "P4/mmm", "property": "relaxed structure and formation energy", "method": {"name": "r²SCAN", "program": "our DFT code", "known_error": "On alloys and other crystals with few anions or none in our tests, it missed measured formation enthalpies by 0.05 eV per atom and volumes by 1.5% on average. Its competing phases and elements may have used any of our builds. Put on one zero, their energies agreed within 0.13 meV per atom in nine of ten, but about one magnetic run in fifty ended in another state."}, "notes": ["A learned potential took the relaxation's first steps, and DFT finished it. No distortion of lower symmetry was looked for, except any that an order of spins or orbitals brings, so the crystal may be unstable against one.", "The values with spin–orbit coupling rest on a further run, with no atom moved. All the others leave it out.", "The hull is built from a list of measured and predicted phases of these elements, in the same method. Most of those were relaxed by a learned potential and then loosely by DFT, which in a few left the potential's cell as it was.", "In our tests the cohesive energies of 22 transition metals missed by 0.4 eV per atom on average, and a compound carries its elements' errors in proportion.", "The states at the Fermi level are averaged over about 0.1 eV.", "A label such as Cu1 counts that element's sites, in the structure's order.", "The formation energy is relative to fcc Pt, fcc Cu and fcc Au.", "Our list of phases has no other structure of this formula, so none was compared."], "values": {"formation_energy_eV_per_atom": -0.112, "energy_above_hull_meV_per_atom": 0, "cohesive_energy_eV_per_atom": 4.17, "band_gap_eV": 0.0, "states_at_fermi_level_per_eV_per_atom": 0.23, "unenhanced_sommerfeld_coefficient_mJ_per_K2_per_mol_of_atoms": 0.54, "density_g_per_cm3": 12.6, "volume_Å3_per_atom": 12.74, "magnetic_order": "none", "formation_energy_with_spin_orbit_eV_per_atom": -0.114, "band_gap_with_spin_orbit_eV": 0.0, "states_at_fermi_level_with_spin_orbit_per_eV_per_atom": 0.23, "dimensions_of_bonding": 3, "is_polar": false, "nearest_neighbours_Å": {"Cu–Cu": 2.6, "Pt–Cu": 2.6, "Cu–Au": 2.63}, "neighbours": {"Pt": "12 Cu (8 at 2.60 and 4 at 2.63 Å) [cuboctahedron]", "Cu1": "8 Cu at 2.60 Å and 4 Pt at 2.63 Å [cuboctahedron]", "Cu2": "4 Au at 2.63 Å and 8 Cu at 2.64 Å [cuboctahedron]", "Cu3": "2 Pt at 2.60 Å, 8 Cu (2 at 2.60, 4 at 2.63 and 2 at 2.64 Å) and 2 Au at 2.64 Å [cuboctahedron]", "Au": "12 Cu (4 at 2.63 and 8 at 2.64 Å) [cuboctahedron]"}, "shortest_distances_of_other_pairs_Å": {"Pt–Au": 3.7, "Pt–Pt": 3.71, "Au–Au": 3.71}, "lowest_mixture_of_other_formulas": [{"formula": "Pt2Cu9Au", "space_group": "P4/mmm", "share_of_atoms": 0.5, "formation_energy_eV_per_atom": -0.127, "structure_is_from": "Alexandria"}, {"formula": "PtCu9Au2", "space_group": "P4/mmm", "share_of_atoms": 0.5, "formation_energy_eV_per_atom": -0.088, "structure_is_from": "Alexandria"}], "energy_above_that_mixture_meV_per_atom": -4}, "structure": {"cell": {"a": 3.714, "c": 7.39}, "sites": [["Pt", "1a", 0, 0, 0], ["Cu", "1c", 0.5, 0.5, 0], ["Cu", "1d", 0.5, 0.5, 0.5], ["Cu", "4i", 0, 0.5, 0.2456], ["Au", "1b", 0, 0, 0.5]], "relaxed_in": "r²SCAN", "before_relaxation": {"source": "a calculated one from the Alexandria database", "space_group": "P4/mmm", "cell": {"a": 3.771, "c": 7.434}, "sites": [["Pt", "1a", 0, 0, 0], ["Cu", "1c", 0.5, 0.5, 0], ["Cu", "1d", 0.5, 0.5, 0.5], ["Cu", "4i", 0, 0.5, 0.2452], ["Au", "1b", 0, 0, 0.5]]}}, "repeats": [{"of": "relaxation and ground state", "report": ["VASP relaxed PtCu₆Au again in r²SCAN, from our DFT code's structure but with its own starting spins, with VASP's own PAW files and energies of the elements. Our DFT code's values are in brackets.", "It has space group P4/mmm, with a = 3.708 Å (3.714 Å), c = 7.405 Å (7.390 Å), and no atom shifted by more than 0.001 Å within the cell.", "Formation energy: −0.111 eV per atom (−0.112).", "Volume: 12.73 Å³ per atom (12.74).", "Gap: 0.00 eV (0.00)."], "run_times": {"this_calculation": ["The learned potential PET-OMat, finite-difference Hessian to precondition DFT's relaxation, 2 runs (8 atoms): 8 to 11 s each on 4 vCPUs (AMD EPYC)."]}}], "notes_on_the_results": {"notes": ["The relaxed crystal is itself among the listed phases, one from Alexandria.", "No lower state came from starting with parallel spins."]}, "run_times": {"relaxation_and_ground_state": ["The learned potential PET-MAD, first guess at the structure, which DFT may not use (8 atoms): 15 s on 4 vCPUs (AMD EPYC).", "Our DFT code, r²SCAN single point, 5 runs (8 atoms): from 7 s (294 k-points, light settings) to 15 s (968 k-points) on 4 vCPUs (AMD EPYC), summing to 57 s.", "Our DFT code, r²SCAN relaxation (8 atoms, 384 k-points, 5 steps): 18 s on 4 vCPUs (AMD EPYC).", "Our DFT code, r²SCAN relaxation (8 atoms, 968 k-points, 4 steps): 8 s on 16 vCPUs (AMD EPYC).", "Our DFT code, r²SCAN single point with band energies (8 atoms, 432 k-points, bands at 205 k-points): 26 s on 4 vCPUs (AMD EPYC).", "Our DFT code, r²SCAN single point with density of states (8 atoms, 216 k-points, 1,728-point k-mesh for the density of states): 14 s on 4 vCPUs (AMD EPYC).", "Our DFT code, r²SCAN+SOC single point with density of states (8 atoms, 216 k-points, 1,728-point k-mesh for the density of states): 24 s on 16 vCPUs (AMD EPYC).", "Together these used 17 vCPU-minutes."]}}